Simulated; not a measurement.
{"formula": "SrNiSnGe2", "space_group": "I4mm", "property": "band gap", "method": {"name": "HSE06, without phonons or spin–orbit coupling", "program": "dft", "known_error": "In our tests HSE06 closed several narrow gaps, of up to 0.3 eV, and an optical one of 0.75 eV. A zero can also be false where the real crystal has a lower symmetry."}, "structure": {"cell": {"a": 4.511, "c": 10.27}, "sites": [["Sr", "2a", 0, 0, 0], ["Ni", "2a", 0, 0, 0.3419], ["Sn", "2a", 0, 0, 0.5889], ["Ge", "4b", 0, 0.5, 0.2576]], "relaxed_in": "r²SCAN", "starting_structure": "a calculated one from the Open Quantum Materials Database"}, "values": {"band_gap_eV": 0.0, "band_gap_with_spin_orbit_eV": null}, "ground_state": {"method": "r²SCAN", "program": "dft", "energy_above_hull_meV_per_atom": 51, "band_gap_eV": 0.0, "band_gap_with_spin_orbit_eV": 0.0, "magnetic_order": "none"}, "notes_on_the_results": {"notes": ["HSE06 with spin–orbit coupling wasn't run, since so plain a metal would have no gap with it either."]}, "run_times": {"this_property": ["HSE06 single point with band energies (5 atoms, 147 k-points, bands at 8 k-points): 17 s on 16 vCPUs (AMD EPYC)."]}}